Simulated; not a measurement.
{"material": "amorphous SiO₂/largely crystalline HfO₂ with an oxide layer of 50% Ce and 50% Zr", "family": "dipole layers between amorphous silica and largely crystalline hafnia", "design": {"dopant": "Ce", "codopant": "Zr", "share": 50}, "added_cations_1e14_per_cm2": {"Ce": 3.63, "Zr": 3.63}, "method": "Learned potentials made this structure. NEP89 quenched the two films, and PET-MAD relaxed them, and then, with every mass set to 25 u, melted the middle of the stack at 5000 K, held it at 3200 K for 4.5 ps, cooled it to 1400 K in 9 ps and then to 100 K, and relaxed it. r²SCAN at 500 eV (PAW, Γ point, dipole correction) then relaxed it for up to 12 steps, towards 0.12 eV/Å. Atoms tagged 0 stayed where the potentials put them, and those tagged 2 moved as one body. The undoped stacks' and crystalline oxides' values were calculated beforehand in the DFT code, with the same PAW files. A threshold shift is the vacuum step of a blank, which is the same stack with a layer of HfO₂, less this stack's.", "check_against_measurements": "This method missed its check: for six elements, differences between mean shifts were 0.32 V off, where 0.25 was allowed and predicting no change gives 0.44. That supports a large change's direction, and not its size. The other quantities are unchecked. No measured shift was compared for Ce. No measured shift was compared for Zr.", "limits": "There is no silicon channel, gate metal or fixed charge, and the layer was put at the interface by hand. The potentials have no explicit long-range electrostatics. PET-MAD's energies favour large dipoles more than r²SCAN's do, so it probably exaggerates differences between layers. The slab's free faces can set its gap. The melt's height is fixed by an assumed volume for each oxide, which the added thickness mostly repeats.", "note": "This is one small glass. Its step scatters from glass to glass by 0.6 to 1.2 V, depending on the layer, so only the mean of many is a prediction. A state's shares are as the DFT code divides it among the atoms, and another division would give other shares.", "zero_of_the_shifts": "The blank only adds HfO₂ to HfO₂, which should shift nothing, yet its vacuum step lies 0.26 ± 0.05 V from that of the stack with no layer, for an unknown cause. So the zero of these shifts is unsure by about that much, and those from the blank were mostly more negative than the measured ones.", "threshold_shift_of_all_cells_V": {"mean": -0.404, "standard_error": 0.06, "cells": 124, "mean_from_the_stack_with_no_layer": -0.144}, "r2SCAN": {"vacuum_step_hafnia_less_silica_eV": -0.459, "slab_gap_eV": 0.691, "highest_filled_state_shares": {"O": 0.94, "Si": 0.0, "Hf": 0.04, "Zr": 0.01, "Ce": 0.0}, "lowest_empty_state_shares": {"O": 0.04, "Si": 0.0, "Hf": 0.0, "Zr": 0.0, "Ce": 0.96}, "threshold_shift_V": -1.231, "largest_force_left_eV_per_angstrom": 0.119, "dopants": {"Ce": {"effective_coordination_number": 4.49, "oxygen_bond_angstrom": 2.215, "share_of_its_oxygens_on_Si": 0.38, "share_of_its_oxygens_on_Hf": 0.5}, "Zr": {"effective_coordination_number": 5.11, "oxygen_bond_angstrom": 2.067, "share_of_its_oxygens_on_Si": 0.22, "share_of_its_oxygens_on_Hf": 0.61}}, "Si_O_Si_bridges": 43, "oxygens_on_one_Si": 10, "O_O_bonds": 0}, "structure_from_the_learned_potentials": {"cell_angstrom": [10.5, 10.5, 29.0], "elements": "O O O O O O O O O Si O O Si Si O Si Si Si O O O O O O O Si O O O O O Si O O O O O O O O O O Si Si Si O Si O O O Si O O O Si Si O O Si Si Si O Si O Si Si O O Si O Si Si O Hf O O O O O O O Hf Hf O O O Hf Hf O Hf O O O Hf Hf O Hf O O O Hf O O O O O O Hf O O O O Hf O O Hf O Hf Hf O O O O Hf O Hf O O O O O Hf O Hf Hf O Hf Hf O Hf O Hf O O Zr O Zr Ce O O O O O O O Ce Zr O O O O Zr O Ce O O O Ce", "tags": "100100010010101110101101110110001101111000110010000000101110111110110000222121121221112121122211111112121211212221111122122112111222221221222122111111111111111111111111", "positions_angstrom": [[1.796, 1.27, 10.449], [7.977, 2.748, 6.736], [0.426, 9.484, 7.318], [3.029, 9.982, 12.211], [2.584, 2.646, 5.609], [4.185, 0.449, 6.07], [9.515, 9.741, 5.132], [1.678, 5.674, 9.811], [2.039, 4.202, 7.635], [7.746, 1.691, 7.932], [10.449, 9.8, 12.35], [6.371, 1.012, 7.475], [2.844, 1.126, 9.23], [0.568, 9.525, 5.692], [3.76, 1.468, 14.896], [5.34, 5.207, 9.583], [1.445, 6.164, 11.362], [9.56, 9.828, 8.106], [6.033, 10.36, 10.117], [1.297, 8.131, 5.195], [8.575, 6.181, 9.934], [4.149, 2.08, 9.53], [8.597, 4.931, 5.495], [8.543, 8.133, 11.671], [7.541, 2.039, 9.492], [2.43, 0.986, 11.946], [0.085, 3.268, 6.107], [7.779, 5.633, 12.399], [5.8, 6.303, 10.656], [8.351, 9.051, 7.351], [9.152, 0.88, 7.936], [5.559, 10.349, 6.728], [5.216, 3.814, 13.868], [10.364, 6.223, 11.769], [2.138, 6.81, 7.37], [3.357, 10.139, 9.402], [9.708, 9.457, 9.689], [6.136, 2.006, 11.564], [2.126, 5.21, 12.476], [9.245, 4.48, 8.079], [2.243, 1.184, 7.761], [7.773, 6.522, 7.446], [8.788, 6.528, 11.489], [3.432, 8.42, 11.85], [9.147, 3.828, 6.57], [1.614, 5.299, 5.312], [4.278, 3.033, 15.028], [8.038, 7.598, 5.109], [1.598, 0.23, 5.359], [6.657, 4.666, 8.706], [1.607, 3.85, 6.117], [4.051, 5.562, 8.628], [10.165, 6.702, 6.475], [6.602, 9.758, 5.588], [7.021, 1.006, 10.633], [1.216, 6.734, 6.035], [10.17, 3.851, 13.748], [3.621, 2.077, 12.098], [4.815, 9.497, 9.506], [2.69, 1.112, 6.192], [4.686, 2.552, 11.009], [2.053, 7.668, 11.459], [9.265, 9.53, 11.269], [4.464, 8.369, 10.578], [0.211, 0.391, 13.568], [8.066, 5.465, 8.626], [4.836, 4.143, 10.796], [8.24, 0.303, 11.399], [8.619, 6.443, 6.073], [5.19, 9.317, 7.96], [2.451, 5.576, 8.383], [8.099, 9.102, 5.739], [5.535, 3.994, 22.074], [4.065, 7.495, 23.461], [2.77, 2.248, 23.836], [5.146, 6.267, 16.121], [5.212, 9.244, 23.887], [7.236, 5.79, 20.21], [1.478, 1.862, 20.255], [8.065, 3.996, 21.884], [7.744, 9.054, 15.56], [6.652, 5.744, 22.364], [1.401, 2.248, 22.361], [9.352, 9.267, 20.028], [7.604, 2.897, 17.965], [4.237, 7.54, 12.967], [1.402, 9.246, 22.359], [8.768, 4.013, 16.654], [10.463, 2.244, 23.888], [2.957, 0.551, 19.673], [3.12, 5.64, 17.879], [2.77, 9.249, 23.834], [2.768, 5.75, 23.835], [4.065, 0.494, 23.464], [7.921, 3.874, 19.712], [5.425, 4.166, 18.823], [3.414, 4.315, 19.646], [3.466, 9.058, 15.793], [9.278, 2.293, 20.133], [1.754, 3.75, 18.494], [5.597, 9.414, 18.598], [2.815, 7.496, 21.876], [4.015, 2.301, 19.584], [5.21, 5.744, 23.886], [1.742, 0.321, 17.966], [8.019, 5.747, 23.84], [6.75, 2.16, 20.234], [5.623, 2.2, 18.171], [0.285, 3.997, 22.074], [6.972, 0.403, 18.116], [0.286, 7.497, 22.073], [10.463, 9.246, 23.887], [9.316, 7.496, 23.466], [10.169, 2.408, 16.724], [4.458, 7.829, 18.088], [5.67, 6.032, 18.051], [9.722, 0.51, 18.354], [0.296, 9.152, 18.578], [4.064, 3.994, 23.464], [8.065, 0.496, 21.882], [6.853, 9.294, 20.245], [8.021, 2.248, 23.841], [8.066, 7.495, 21.882], [0.245, 2.386, 18.719], [4.366, 0.44, 17.87], [6.652, 2.246, 22.366], [4.168, 9.387, 20.027], [1.93, 6.61, 15.036], [1.638, 9.224, 20.193], [2.815, 0.496, 21.878], [5.537, 0.496, 22.074], [9.318, 0.495, 23.465], [0.286, 0.496, 22.07], [1.4, 5.748, 22.36], [3.079, 7.547, 19.715], [5.212, 2.245, 23.891], [6.653, 9.246, 22.364], [8.233, 0.56, 19.792], [5.539, 7.495, 22.073], [9.315, 3.995, 23.468], [8.021, 9.248, 23.839], [8.189, 7.592, 19.801], [2.812, 3.996, 21.88], [10.462, 5.746, 23.889], [0.898, 5.651, 18.166], [7.606, 5.496, 17.555], [2.697, 0.251, 16.052], [8.497, 7.357, 16.271], [2.859, 3.859, 15.081], [6.986, 7.843, 18.156], [7.878, 2.522, 15.436], [0.897, 10.461, 14.987], [4.442, 6.081, 20.026], [5.052, 2.977, 16.451], [9.939, 8.974, 16.739], [8.215, 3.481, 13.618], [3.333, 7.125, 16.311], [1.76, 7.703, 18.007], [1.744, 5.857, 20.182], [1.278, 1.438, 12.949], [10.482, 5.318, 16.355], [1.362, 4.864, 14.369], [9.798, 7.13, 18.665], [5.419, 5.75, 12.74], [8.132, 5.102, 15.029], [9.734, 4.295, 18.722], [9.287, 1.026, 13.958], [8.957, 0.515, 16.131]]}, "structure_after_r2SCAN": {"cell_angstrom": [10.5, 10.5, 29.0], "elements": "O O O O O O O O O Si O O Si Si O Si Si Si O O O O O O O Si O O O O O Si O O O O O O O O O O Si Si Si O Si O O O Si O O O Si Si O O Si Si Si O Si O Si Si O O Si O Si Si O Hf O O O O O O O Hf Hf O O O Hf Hf O Hf O O O Hf Hf O Hf O O O Hf O O O O O O Hf O O O O Hf O O Hf O Hf Hf O O O O Hf O Hf O O O O O Hf O Hf Hf O Hf Hf O Hf O Hf O O Zr O Zr Ce O O O O O O O Ce Zr O O O O Zr O Ce O O O Ce", "tags": "100100010010101110101101110110001101111000110010000000101110111110110000222121121221112121122211111112121211212221111122122112111222221221222122111111111111111111111111", "positions_angstrom": [[1.779, 1.347, 10.408], [7.977, 2.748, 6.736], [0.426, 9.484, 7.318], [2.97, 10.083, 12.197], [2.584, 2.646, 5.609], [4.185, 0.449, 6.07], [9.515, 9.741, 5.132], [1.662, 5.703, 9.794], [2.039, 4.202, 7.635], [7.746, 1.691, 7.932], [10.393, 9.882, 12.368], [6.371, 1.012, 7.475], [2.851, 1.182, 9.223], [0.568, 9.525, 5.692], [3.592, 1.759, 14.779], [5.344, 5.239, 9.568], [1.428, 6.258, 11.322], [9.56, 9.828, 8.106], [6.035, 10.411, 10.093], [1.297, 8.131, 5.195], [8.594, 6.257, 9.878], [4.152, 2.149, 9.514], [8.597, 4.931, 5.495], [8.489, 8.209, 11.659], [7.533, 2.091, 9.478], [2.383, 1.088, 11.918], [0.085, 3.268, 6.107], [7.732, 5.702, 12.271], [5.768, 6.388, 10.602], [8.351, 9.051, 7.351], [9.152, 0.88, 7.936], [5.559, 10.349, 6.728], [5.064, 4.024, 13.737], [10.342, 6.343, 11.727], [2.138, 6.81, 7.37], [3.368, 10.199, 9.396], [9.707, 9.472, 9.692], [6.116, 2.063, 11.548], [2.111, 5.344, 12.45], [9.245, 4.48, 8.079], [2.243, 1.184, 7.761], [7.773, 6.522, 7.446], [8.769, 6.618, 11.431], [3.369, 8.53, 11.829], [9.147, 3.828, 6.57], [1.614, 5.299, 5.312], [4.136, 3.295, 14.94], [8.038, 7.598, 5.109], [1.598, 0.23, 5.359], [6.657, 4.666, 8.706], [1.607, 3.85, 6.117], [4.051, 5.562, 8.628], [10.165, 6.702, 6.475], [6.602, 9.758, 5.588], [6.999, 1.062, 10.618], [1.216, 6.734, 6.035], [10.138, 4.042, 13.612], [3.587, 2.166, 12.067], [4.814, 9.543, 9.503], [2.69, 1.112, 6.192], [4.668, 2.625, 10.998], [2.018, 7.774, 11.364], [9.241, 9.597, 11.262], [4.457, 8.453, 10.608], [0.133, 0.548, 13.528], [8.066, 5.465, 8.626], [4.861, 4.212, 10.8], [8.224, 0.37, 11.369], [8.619, 6.443, 6.073], [5.19, 9.317, 7.96], [2.451, 5.576, 8.383], [8.099, 9.102, 5.739], [5.372, 4.296, 21.894], [3.902, 7.797, 23.281], [2.606, 2.55, 23.656], [5.034, 6.542, 15.943], [5.048, 9.546, 23.706], [7.084, 6.089, 19.986], [1.326, 2.16, 20.076], [7.901, 4.298, 21.704], [7.517, 9.352, 15.358], [6.488, 6.046, 22.184], [1.237, 2.55, 22.181], [9.205, 9.563, 19.861], [7.45, 3.223, 17.798], [4.151, 7.649, 12.968], [1.239, 9.548, 22.179], [8.617, 4.284, 16.464], [10.3, 2.546, 23.708], [2.8, 0.846, 19.528], [2.972, 5.943, 17.705], [2.607, 9.551, 23.653], [2.605, 6.053, 23.655], [3.902, 0.797, 23.284], [7.804, 4.166, 19.556], [5.256, 4.46, 18.644], [3.252, 4.61, 19.486], [3.402, 9.334, 15.643], [9.135, 2.592, 19.969], [1.603, 4.056, 18.322], [5.442, 9.701, 18.417], [2.652, 7.798, 21.696], [3.859, 2.594, 19.425], [5.046, 6.046, 23.706], [1.591, 0.588, 17.823], [7.856, 6.05, 23.66], [6.604, 2.456, 20.044], [5.485, 2.488, 18.051], [0.122, 4.299, 21.894], [6.835, 0.7, 17.939], [0.123, 7.799, 21.893], [10.3, 9.548, 23.706], [9.152, 7.798, 23.286], [10.012, 2.697, 16.559], [4.325, 8.1, 17.926], [5.53, 6.31, 17.9], [9.584, 0.813, 18.205], [0.143, 9.448, 18.411], [3.9, 4.296, 23.284], [7.902, 0.798, 21.702], [6.7, 9.591, 20.054], [7.858, 2.55, 23.661], [7.903, 7.797, 21.702], [0.098, 2.69, 18.554], [4.217, 0.74, 17.699], [6.489, 2.549, 22.186], [4.024, 9.681, 19.844], [1.796, 6.924, 14.856], [1.482, 9.515, 20.015], [2.651, 0.799, 21.698], [5.374, 0.799, 21.894], [9.154, 0.797, 23.285], [0.123, 0.798, 21.89], [1.237, 6.05, 22.18], [2.927, 7.844, 19.548], [5.048, 2.547, 23.711], [6.49, 9.548, 22.184], [8.094, 0.852, 19.632], [5.376, 7.797, 21.893], [9.152, 4.298, 23.288], [7.857, 9.551, 23.659], [8.045, 7.896, 19.633], [2.649, 4.299, 21.7], [10.299, 6.049, 23.709], [0.744, 5.958, 18.014], [7.468, 5.825, 17.304], [2.613, 0.506, 15.971], [8.265, 7.655, 16.09], [2.776, 4.186, 15.062], [6.856, 8.152, 17.966], [7.742, 2.73, 15.281], [0.792, 10.66, 14.955], [4.278, 6.37, 19.864], [4.982, 3.242, 16.302], [9.674, 9.258, 16.616], [8.208, 3.579, 13.431], [3.211, 7.404, 16.142], [1.614, 8.008, 17.812], [1.58, 6.161, 19.995], [1.205, 1.566, 12.872], [10.367, 5.566, 16.164], [1.231, 5.122, 14.348], [9.659, 7.408, 18.523], [5.384, 5.914, 12.712], [8.003, 5.282, 14.79], [9.582, 4.6, 18.538], [9.212, 1.239, 13.829], [8.734, 0.788, 16.021]]}, "run_times": ["melt and quench of 2 cells with the learned potential PET-MAD, 64 runs (168 atoms): 3,961 to 6,236 s each on 4 vCPUs (AMD EPYC, Intel Xeon).", "r²SCAN relaxation, 126 runs (168 atoms): 419 to 7,261 s each on 16 vCPUs (AMD EPYC, Intel Xeon).", "HSE06 single point, 4 runs (168 atoms): 572 to 2,660 s each on 16 vCPUs (AMD EPYC, Intel Xeon).", "r²SCAN relaxation, with no result as it passed its time limit: 21,604 s on 16 vCPUs (AMD EPYC)."]}